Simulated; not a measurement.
{"material": "amorphous Sb₄₉As₅Se₃₀Te₁₆", "family": "selector and phase-change alloys", "design": {"base": "Sb", "second": "As", "second_percent": 5, "third": "Se", "third_percent": 30, "fourth": "Te", "fourth_percent": 16}, "nominal_atomic_percent": {"As": 5.0, "Sb": 49.0, "Se": 30.0, "Te": 16.0}, "method": "One cell of this glass, which learned potentials quenched from the melt and DFT then relaxed. One cell's values scatter about the glass's. The melts were cooled under a load, which was chosen to bring six trial glasses near their measured densities. So fast a quench leaves more disorder than a real glass has, and the composition may really crystallise or unmix. VASP then calculated the cells in r²SCAN+rVV10 at one k-point, without spin. A cell counts as relaxed if no force is over 0.15 eV/Å. A learned potential proposes how the ions follow a strain or a field, and directions in which it slides are pinned. That can leave one cell's modulus a fifth too high. The moduli are Voigt's averages, an upper bound. Neighbours are counted within 0.4 Å of the sum of their covalent radii but not across four-membered rings, and their means are over the atoms. The mean bond length averages each kind of bond's median. The formation energy is from the elements' crystals and molecules, whose runs had their own cutoff and k-meshes, with no correction. The electrons' responses are plain r²SCAN's. The spectrum is of independent electrons on a finer mesh, with the empty bands raised by HSE06's shift. Tauc's line is fitted where α is 100,000 to 400,000 per cm. The index is at 1550 nm, from that spectrum alone. The index leaves out the defects' absorption, below the Tauc gap or under 0.25 eV in r²SCAN. A nearly gapless cell's index can be a fifth from the others'.", "check_against_measurements": {"summary": "Against measurements on chalcogenide films and glasses, this method's mean error, and its root-mean-square error in a change, were: density 3% low and 4% (32 cases, and 1 with no value); Young's modulus 14% low and 20% (32 cases); index 7% high and 11% (18 cases); dielectric constant κ 4% high and 24% (8 cases, and 2 with no value); Tauc gap 22% low and 29% (27 cases). Over amorphous materials of all sorts, they were 1% high and 2% for 50 bond lengths, and 1% high and 13% for 53 coordination numbers. Between like materials the Tauc gap did no better than predicting no change. There were too few cases to judge dielectric constant κ. No formation energy or thermal conductivity was compared.", "properties": {"density": {"bar": "met", "least_change_taken_as_resolved": "10%"}, "Young's modulus": {"bar": "missed, with an error in a change of 20%, against a bar of 13% and 44% for predicting no change", "least_change_taken_as_resolved": "22%"}, "refractive index": {"bar": "missed, with an error in a change of 11%, against a bar of 3.5% and 22% for predicting no change", "least_change_taken_as_resolved": "13%"}, "mean bond length": {"bar": "missed, with an error in a change of 2.7% among films, against a bar of 2% and 22% for predicting no change", "least_change_taken_as_resolved": "4%"}, "mean coordination number": {"bar": "missed, with an error in a change of 13% (15% among films), against a bar of 10% and 69% for predicting no change", "least_change_taken_as_resolved": "17%"}}, "failed": {"Tauc gap, between like materials": "an error in a change of 29%, against a bar of 9% and 24% for predicting no change"}}, "atoms_in_the_cell": {"As": 5, "Sb": 49, "Se": 30, "Te": 16}, "density_g_per_cm3": 5.63, "youngs_modulus_gpa": 21.671, "mean_coordination": 2.76, "mean_bond_length_angstrom": 2.766, "formation_energy_ev_per_atom": -0.05, "refractive_index": 4.511, "tauc_gap_ev": 0.725, "bulk_modulus_gpa": 17.69, "shear_modulus_gpa": 8.362, "hse06_gap_between_levels_at_gamma_ev": 0.972, "failures": ["It gave no response to a field. Its Born charges missed their sum rule by over 0.1 e an atom, as a stalled run's can, and it is left out."], "structure_from_the_learned_potential": {"cubic_cell_side_angstrom": 14.501, "positions_angstrom": {"As": [[7.592, 4.637, 12.931], [13.122, 8.811, 12.604], [8.202, 2.555, 14.195], [5.898, 9.964, 9.685], [12.176, 5.151, 4.881]], "Sb": [[14.065, 6.56, 6.227], [5.857, 8.963, 13.846], [8.282, 10.304, 2.667], [14.191, 6.69, 13.816], [6.19, 12.891, 7.645], [10.969, 7.387, 11.949], [12.264, 2.416, 5.094], [13.694, 8.631, 4.241], [4.678, 11.754, 13.226], [13.447, 4.333, 10.32], [12.042, 10.792, 0.515], [5.241, 2.071, 5.132], [9.647, 3.938, 10.456], [5.263, 4.053, 11.727], [2.627, 13.768, 9.94], [11.867, 10.202, 7.564], [9.723, 2.4, 3.714], [0.772, 2.131, 6.741], [13.059, 4.965, 2.328], [9.15, 10.27, 8.642], [10.534, 3.934, 1.346], [12.425, 7.515, 8.548], [5.064, 9.965, 5.889], [3.455, 14.192, 2.004], [14.243, 1.834, 11.685], [5.069, 4.891, 1.694], [2.504, 2.096, 14.054], [0.011, 8.613, 10.292], [2.387, 8.647, 3.08], [1.811, 4.707, 4.869], [6.92, 11.943, 11.154], [7.102, 8.188, 11.35], [6.926, 5.217, 8.158], [14.22, 13.73, 1.941], [14.412, 12.323, 7.422], [9.814, 6.458, 5.752], [3.205, 9.608, 10.266], [8.573, 14.053, 5.051], [4.28, 11.445, 1.569], [10.837, 13.388, 11.959], [7.394, 0.529, 12.484], [6.542, 6.086, 4.557], [11.575, 0.27, 8.68], [9.54, 0.314, 1.571], [10.048, 7.207, 0.235], [3.463, 7.982, 12.689], [2.088, 11.672, 11.958], [11.945, 1.539, 0.498], [3.935, 12.759, 5.78]], "Se": [[14.302, 0.548, 8.709], [5.136, 6.361, 10.526], [12.354, 7.751, 1.408], [7.353, 2.909, 9.873], [2.411, 1.96, 11.444], [7.173, 7.585, 6.63], [13.856, 2.412, 3.038], [0.619, 10.286, 5.722], [8.974, 9.599, 0.161], [6.796, 12.199, 1.732], [1.477, 13.842, 0.018], [1.88, 6.178, 2.638], [2.493, 11.822, 8.038], [12.815, 12.852, 13.569], [0.786, 4.171, 8.279], [8.886, 6.631, 3.348], [11.047, 1.534, 12.422], [6.984, 6.164, 0.158], [14.129, 11.105, 2.04], [12.157, 5.069, 12.939], [5.172, 14.448, 13.688], [1.562, 13.719, 3.803], [8.828, 12.788, 9.192], [5.244, 13.931, 10.002], [8.884, 13.183, 13.69], [8.173, 4.163, 6.031], [0.094, 3.089, 14.012], [5.57, 14.251, 3.984], [7.312, 0.705, 7.035], [9.094, 6.182, 9.218]], "Te": [[10.537, 12.354, 2.686], [3.915, 5.706, 6.418], [1.125, 5.955, 11.233], [5.409, 8.651, 3.31], [2.498, 8.283, 6.291], [3.406, 4.936, 13.899], [3.552, 1.551, 7.367], [11.352, 13.651, 6.092], [13.533, 11.622, 9.991], [7.899, 11.253, 5.692], [9.66, 10.139, 11.478], [1.739, 9.14, 0.15], [3.197, 2.841, 3.157], [6.392, 2.422, 1.571], [10.982, 2.95, 8.066], [11.016, 9.293, 4.941]]}}, "structure_relaxed_by_dft": {"cubic_cell_side_angstrom": 14.692, "positions_angstrom": {"As": [[7.682, 4.674, 13.132], [13.415, 8.954, 12.595], [8.306, 2.706, 14.504], [5.777, 10.043, 9.961], [12.337, 5.295, 4.854]], "Sb": [[14.203, 6.657, 6.282], [5.597, 9.017, 14.023], [8.439, 10.465, 2.557], [14.26, 6.704, 13.827], [6.372, 12.88, 7.792], [11.112, 7.776, 11.96], [12.597, 2.601, 5.23], [13.794, 8.787, 4.348], [4.659, 11.748, 13.422], [13.51, 4.253, 10.433], [12.214, 11.007, 0.476], [5.359, 2.031, 5.327], [9.499, 3.695, 10.39], [5.291, 4.175, 11.946], [2.697, 13.919, 10.13], [12.114, 10.236, 7.664], [10.09, 2.381, 3.787], [0.884, 1.893, 6.925], [13.413, 4.961, 2.398], [9.452, 10.504, 8.829], [10.83, 3.959, 1.463], [12.471, 7.471, 8.554], [4.951, 10.057, 6.064], [3.634, 14.471, 2.03], [14.429, 1.818, 11.883], [5.26, 5.009, 1.766], [2.559, 2.016, 14.22], [14.646, 8.504, 10.224], [2.392, 8.805, 3.105], [2.001, 4.889, 4.967], [6.659, 12.099, 11.396], [7.016, 8.286, 11.597], [7.01, 5.47, 8.257], [14.557, 13.931, 1.98], [0.036, 12.701, 7.577], [9.901, 6.638, 5.681], [3.101, 9.614, 10.499], [8.759, 14.149, 5.164], [4.524, 11.747, 1.616], [11.061, 13.759, 12.189], [7.508, 0.794, 12.694], [6.575, 6.227, 4.688], [11.507, 14.522, 8.781], [9.698, 0.341, 1.635], [10.253, 7.359, 0.062], [3.2, 7.946, 12.906], [2.108, 11.786, 12.1], [12.128, 1.528, 0.6], [4.025, 12.952, 6.02]], "Se": [[14.644, 0.45, 8.894], [5.125, 6.533, 10.8], [12.543, 7.882, 1.177], [7.07, 3.074, 9.739], [2.417, 1.97, 11.61], [7.473, 7.848, 6.583], [14.401, 2.68, 3.322], [0.487, 10.452, 5.828], [9.04, 9.69, 0.103], [7.032, 12.427, 1.588], [1.59, 13.983, 0.036], [2.104, 6.29, 2.711], [2.513, 11.972, 8.227], [12.998, 13.118, 13.799], [0.588, 4.076, 8.206], [8.883, 6.631, 3.305], [11.331, 1.671, 12.756], [7.108, 6.184, 0.175], [14.234, 11.33, 2.096], [12.325, 5.148, 13.003], [5.311, 0.199, 13.777], [1.763, 13.728, 3.784], [9.194, 13.084, 9.15], [5.341, 14.062, 10.17], [8.964, 13.506, 13.751], [7.997, 4.3, 6.1], [0.141, 3.093, 14.169], [5.588, 14.417, 4.09], [7.369, 0.55, 7.13], [9.329, 6.067, 9.323]], "Te": [[10.671, 12.474, 2.626], [4.015, 5.908, 6.675], [1.011, 5.875, 11.206], [5.319, 8.94, 3.421], [2.473, 8.472, 6.44], [3.5, 4.884, 14.229], [3.693, 1.62, 7.601], [11.612, 13.76, 6.082], [13.633, 11.621, 9.955], [7.913, 11.504, 5.62], [9.951, 10.422, 11.609], [1.867, 9.473, 0.299], [3.312, 2.885, 3.396], [6.518, 2.52, 1.683], [10.748, 2.513, 8.088], [11.062, 9.354, 4.954]]}}, "run_times": ["melt and quench on a learned NEP in LAMMPS, and an anneal on PET-MAD-S 1.6, 6 runs (100 atoms): 1,183 to 1,422 s each on 4 vCPUs (AMD EPYC).", "r²SCAN+rVV10 relaxation in VASP, 6 runs (100 atoms): 610 to 2,421 s each on 16 vCPUs (AMD EPYC, Intel Xeon).", "r²SCAN response to a field in VASP, 4 runs (100 atoms): 3,183 to 7,490 s each on 16 vCPUs (AMD EPYC, Intel Xeon).", "r²SCAN+rVV10 force constants in VASP, 2 runs (100 atoms): 539 to 724 s each on 16 vCPUs (AMD EPYC).", "r²SCAN+rVV10 elastic constants in VASP, 6 runs (100 atoms): 800 to 1,420 s each on 16 vCPUs (AMD EPYC, Intel Xeon).", "HSE06 levels in VASP, 4 runs (100 atoms): 148 to 286 s each on 16 vCPUs (AMD EPYC, Intel Xeon).", "r²SCAN optical spectrum in VASP, 4 runs (100 atoms): 480 to 1,026 s each on 16 vCPUs (AMD EPYC, Intel Xeon)."]}